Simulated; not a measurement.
{"formula": "Ba2SnP2", "space_group": "P2_1/c", "property": "relaxed structure and formation energy", "method": {"name": "r²SCAN+rVV10", "program": "dft", "known_error": "On compounds with a large volume per atom in our tests, it missed measured formation enthalpies by 0.06 eV per atom and volumes by 1.7% on average. Its competing phases and elements may have used any of our builds. Put on one zero, their energies agreed within 0.13 meV per atom in nine of ten, but about one magnetic run in fifty ended in another state."}, "notes": ["A learned potential took the relaxation's first steps, and DFT finished it. No distortion of lower symmetry was looked for, except any that an order of spins or orbitals brings, so the crystal may be unstable against one.", "The values with spin–orbit coupling rest on a further run, with no atom moved. All the others leave it out.", "The hull is built from a list of measured and predicted phases of these elements, in the same method. Most of those were relaxed by a learned potential and then loosely by DFT, which in a few left the potential's cell as it was.", "A label such as Ba1 counts that element's sites, in the structure's order.", "The formation energy is relative to bcc Ba, grey Sn and black P (measured enthalpies usually start from red P or else from white P, which lies higher).", "Our list of phases has no other structure of this formula, so none was compared."], "caution": "Some of these results are doubtful; see the notes after them.", "structure": {"cell": {"a": 8.768, "b": 9.68, "c": 7.669, "beta": 104.73}, "sites": [["Ba", "4e", 0.0135, 0.1362, 0.2614], ["Ba", "4e", 0.4527, 0.6596, 0.0835], ["Sn", "4e", 0.3448, 0.051, 0.9869], ["P", "4e", 0.2184, 0.6136, 0.6569], ["P", "4e", 0.2434, 0.1098, 0.6611]], "relaxed_in": "r²SCAN+rVV10", "before_relaxation": {"source": "a guess, made by putting other elements into another crystal's structure, and relaxing or resizing it with learned potentials", "space_group": "P2_1/c", "cell": {"a": 8.822, "b": 9.738, "c": 7.709, "beta": 105.01}, "sites": [["Ba", "4e", 0.0144, 0.1385, 0.2617], ["Ba", "4e", 0.449, 0.6593, 0.0818], ["Sn", "4e", 0.3447, 0.0496, 0.9855], ["P", "4e", 0.2197, 0.6127, 0.6579], ["P", "4e", 0.2439, 0.1079, 0.6612]]}}, "values": {"formation_energy_eV_per_atom": -1.026, "energy_above_hull_meV_per_atom": 26, "cohesive_energy_eV_per_atom": 4.03, "band_gap_eV": 0.56, "gap_is_direct": false, "least_direct_gap_eV": 0.58, "density_g_per_cm3": 4.8, "volume_Å3_per_atom": 31.47, "magnetic_order": "none", "formation_energy_with_spin_orbit_eV_per_atom": -1.026, "band_gap_with_spin_orbit_eV": 0.55, "least_direct_gap_with_spin_orbit_eV": 0.58, "dimensions_of_bonding": 3, "is_polar": false, "nearest_neighbours_Å": {"Sn–P": 2.49, "Ba–P": 3.15}, "neighbours": {"Ba1": "6 P at 3.22 to 3.43 Å [BaP₆ octahedron, angles 82 to 98°]", "Ba2": "5 P at 3.15 to 3.66 Å, 2 Sn at 3.43 and 3.48 Å and 1 Ba at 3.52 Å [1 more P at 4.04 Å]", "Sn": "2 P at 2.49 and 2.50 Å (125° apart) and 1 Sn at 2.85 Å [1 more P at 3.74 Å]", "P1": "1 Sn at 2.49 Å and 5 Ba at 3.15 to 3.42 Å", "P2": "1 Sn at 2.50 Å and 6 Ba at 3.22 to 3.66 Å"}, "lowest_mixture_of_other_formulas": [{"formula": "Ba3SnP3", "space_group": "P2_1/c", "share_of_atoms": 0.7, "formation_energy_eV_per_atom": -1.116, "structure_is_from": "the Materials Project"}, {"formula": "Ba3Sn2P4", "space_group": "P2_1/c", "share_of_atoms": 0.225, "formation_energy_eV_per_atom": -0.964, "structure_is_from": "the Materials Project"}, {"formula": "BaSn2", "space_group": "P-3m1", "share_of_atoms": 0.075, "formation_energy_eV_per_atom": -0.726, "structure_is_from": "the Materials Project"}], "energy_above_that_mixture_meV_per_atom": 26}, "notes_on_the_results": {"notes": ["With a gap as narrow as this crystal's, r²SCAN+rVV10 can put the wrong valley lowest, as it does in Ge.", "Through its 6 P, Ba1 shares edges with 10 Ba, and corners with 7 Ba (Ba–P–Ba 125 to 175°). Through its 5 P, Ba2 shares edges with 7 Ba, and corners with 9 Ba (Ba–P–Ba 102 to 175°). That count leaves out Sn.", "The relaxed crystal is itself among the listed phases, one built by analogy with a form of Ba₂GeP₂.", "No moments survive from a start with parallel spins.", "The band gap is indirect, from a point near k = (0.38, 0, −0.23) to a point near k = (0.27, 0, −0.32). At their nearest, the two edges' k-points lie 0.12 Å⁻¹ apart. The least direct gap lies at a point near k = (0.37, 0, −0.27). Here k is in the reciprocal axes of the conventional cell.", "At its size, the gap in r²SCAN+rVV10 is typically 20 to 40% too narrow, by our tests, and can be under half the real one."]}, "run_times": {"relaxation_and_ground_state": ["The learned potential PET-MAD, first guess at the structure, which DFT may not use (20 atoms): 14 s on 4 vCPUs (AMD EPYC).", "r²SCAN+rVV10 single point, 2 runs (20 atoms): 13 s (16 k-points, spin-polarised) and 14 s (72 k-points) on 16 vCPUs (AMD EPYC).", "r²SCAN+rVV10 single point (20 atoms, 24 k-points): 15 s on 4 vCPUs (AMD EPYC).", "r²SCAN+rVV10 relaxation (20 atoms, 36 k-points, 6 steps): 16 s on 16 vCPUs (AMD EPYC).", "r²SCAN+rVV10 single point with band energies, 3 runs (20 atoms, 36 k-points): from 16 s (bands at 22 k-points) to 29 s (bands at 100 k-points) on 16 vCPUs (AMD EPYC), summing to 62 s.", "r²SCAN+rVV10+SOC single point with band energies (20 atoms, 24 k-points, bands at 16 k-points): 41 s on 16 vCPUs (AMD EPYC).", "Together these used 41 vCPU-minutes."]}}